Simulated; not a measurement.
{"formula": "Fe3OF5", "space_group": "P2_1", "property": "magnetic ordering temperature, exchange couplings and magnons", "method": {"name": "r²SCAN+U (U = 2.5 eV on Fe) fit to collinear orders' energies, with a classical Monte Carlo", "program": "The DFT code and UppASD 6.0.2", "known_error": "On oxides and fluorides with a U it was mostly too low, and came within a quarter of the measured ordering temperature for 7 of 9 in our first test but only 1 of 11 in a second, where it gave 0.1 to 2 times the measured one, and it was far too high for a ferromagnetic iodide."}, "notes": ["These values belong to the calculated collinear order, which may well not be the real one, and another order would have others.", "The couplings are from the energies of collinear orders, with the relaxed crystal held. 25 runs were made, in cells of up to 36 atoms. The k-meshes have 24 to 48 points.", "The Curie–Weiss temperature is much rougher than an ordering temperature, and can have the wrong sign where couplings compete.", "A coupling's neighbours are the number of such pairs that an atom of its first site has, on average.", "With a U the couplings and magnons may still be too strong. Classical spins order too low, which can hide that in the temperature.", "An element's sites are numbered as they come in the structure.", "The remaining notes are on the crystal's structure and ground state.", "In our tests on five chlorides and bromides, the gap in r²SCAN with a U was up to 1.5 eV too narrow. We have tested no fluoride, whose gap may be several eV too narrow.", "r²SCAN+U can choose the wrong magnetic order, or give one to a crystal that really has none."], "caution": "The crystal's structure or ground state is in some doubt; see the notes after the results.", "structure": {"cell": {"a": 5.69, "b": 4.686, "c": 7.981, "beta": 91.12}, "sites": [["Fe", "2a", 0.0665, 0, 0.3258], ["Fe", "2a", 0.2566, 0.4903, 0.9852], ["Fe", "2a", 0.4053, 0.9566, 0.6669], ["O", "2a", 0.1977, 0.6705, 0.7548], ["F", "2a", 0.0616, 0.7654, 0.1156], ["F", "2a", 0.1091, 0.1878, 0.5505], ["F", "2a", 0.2892, 0.2666, 0.2276], ["F", "2a", 0.3714, 0.7799, 0.4155], ["F", "2a", 0.443, 0.1649, 0.9014]], "relaxed_in": "r²SCAN+U (U = 2.5 eV on Fe)", "starting_structure": "a calculated one from the Alexandria database"}, "values": {"neel_temperature_K": 123, "mean_field_temperature_K": 394, "curie_weiss_temperature_K": -418, "model_keeps_the_order": null, "magnon_bandwidth_meV": null, "mean_spins_with_what_they_induce_μB": {"Fe1": 5.0, "Fe2": 4.0, "Fe3": 4.0}, "chief_couplings": [{"pair": "Fe1–Fe2", "distance_Å": 3.06, "neighbours": 1, "spins": "opposed", "J_meV": -20.7}, {"pair": "Fe1–Fe2", "distance_Å": 3.73, "neighbours": 1, "spins": "opposed", "J_meV": -5.2}, {"pair": "Fe1–Fe2", "distance_Å": 3.79, "neighbours": 1, "spins": "opposed", "J_meV": -12.3}, {"pair": "Fe1–Fe2", "distance_Å": 4.62, "neighbours": 1, "spins": "opposed", "J_meV": -0.7}, {"pair": "Fe1–Fe3", "distance_Å": 3.31, "neighbours": 1, "spins": "parallel", "J_meV": -1.9}, {"pair": "Fe1–Fe3", "distance_Å": 3.43, "neighbours": 1, "spins": "opposed", "J_meV": -77.9}, {"pair": "Fe1–Fe3", "distance_Å": 3.7, "neighbours": 1, "spins": "opposed", "J_meV": -5.6}, {"pair": "Fe1–Fe3", "distance_Å": 3.7, "neighbours": 1, "spins": "opposed", "J_meV": -2.3}, {"pair": "Fe1–Fe3", "distance_Å": 3.94, "neighbours": 1, "spins": "opposed", "J_meV": -4.5}, {"pair": "Fe2–Fe3", "distance_Å": 3.47, "neighbours": 1, "spins": "parallel", "J_meV": -5.5}, {"pair": "Fe2–Fe3", "distance_Å": 3.68, "neighbours": 1, "spins": "parallel", "J_meV": -3.3}, {"pair": "Fe2–Fe2", "distance_Å": 3.63, "neighbours": 2, "spins": "parallel", "J_meV": -3.2}, {"pair": "Fe2–Fe2", "distance_Å": 3.75, "neighbours": 2, "spins": "parallel", "J_meV": -3.7}, {"pair": "Fe1–Fe1", "distance_Å": 3.72, "neighbours": 2, "spins": "opposed", "J_meV": -8.4}]}, "ground_state": {"method": "r²SCAN+U", "program": "dft", "energy_above_hull_meV_per_atom": 44, "magnetic_order": "antiferromagnetic"}, "notes_on_the_results": {"notes": ["They are fitted to E = −Σ J e·e over pairs of unit vectors, so a positive J favours parallel spins. There are 16 couplings, out to 4.6 Å, which take in those of longer bonds. Of the couplings, 2 are too small to tell from none, and taken as none. The fit misses the energies by 0.44 meV per spin, where those energies span 92 meV per spin.", "All of one atom's couplings add up to: Fe1 +144, Fe2 +16.4, Fe3 +79.6 meV. In such a sum each counts as positive where it favours this order. In the model, parallel spins lie 92 meV per spin above this order, with the structure held.", "Cooled in UppASD, the model ends in a spiral or canted state, 0.05 meV per spin below this order. That gain is 0.1% of the cooled state's energy. In that state the Fe1–Fe2 pairs at 3.06 Å that are opposed in this order have a mean cosine of −0.91, and the Fe2–Fe2 pairs at 3.63 Å that are parallel in this order have a mean cosine of +0.49. The gain is under twice what the fit misses its own energies by, so it doesn't show which state is really lower.", "In a classical Monte Carlo (UppASD) the cooled state orders at 123 K, against 394 K in mean field. That state isn't the collinear order that was calculated, but is nearly level with it and has no net moment either, so its temperatures are taken for the crystal's.", "With the same couplings, quantum spins that all had one S would have mean-field and Curie–Weiss temperatures (S + 1)/S times as large as these classical ones. But the model's moments differ in size, and if the real spins do too, no such factor holds.", "The remaining notes are on the crystal's structure and ground state.", "Another structure of this formula, one from the Materials Project in space group C2/m, lies 30 meV per atom below the crystal."]}, "run_times": {"this_property": ["r²SCAN+U single point, 21 runs (spin-polarised): from 20 s (36 atoms, 30 k-points) to 78 s (36 atoms, 24 k-points) on 16 vCPUs, summing to 15 min.", "r²SCAN+U single point, 4 runs (18 atoms, 48 k-points, spin-polarised): 53 to 74 s each on 4 vCPUs (Intel Xeon), summing to 4.5 min.", "UppASD, classical Heisenberg Monte Carlo temperature scan with the model's ground state (12 spins and 56 couplings per cell, supercells of some thousands of spins): 45 s on 16 vCPUs (AMD EPYC).", "Together these used 4.6 vCPU-hours."]}}